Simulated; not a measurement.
{"formula": "MgHgSe2", "space_group": "P-4m2", "property": "point defect", "of": {"defect": "interstitial H"}, "method": {"name": "r²SCAN+rVV10 supercell at one k-point, searched from several starting structures in PBEsol, corrected for its size, and set against HSE06's band edges", "program": "VASP 6.6.1, with our DFT code for the band edges and the permittivity, and pydefect 0.10.1 for the correction", "known_error": "Hydrogen's levels were 0.07 eV from measured ones on average in eight semiconductors; formation energies were 0.5 eV off for Schottky and Frenkel pairs, nearly all in halides, and a like calculation of neutral oxygen vacancies was 0.8 eV off."}, "notes": ["Charges from +1 to −1 were calculated, in a supercell of 48 atoms whose images lie 11.3 Å apart. There, at one mean-value k-point, away from Γ, VASP relaxed ten defect structures with PBEsol, and then, with r²SCAN+rVV10, the best at each charge that the defect held. A relaxation stops, often at its first step in the second functional, once it is predicted to gain under 4 meV more in the first or 8 meV in the second, and that gain is counted. One that runs out of steps may have up to 50 meV left. The size correction (after Kumagai and Oba) uses a static permittivity of 10.6 to 14.7 by axis.", "H₂ is taken as no richer than at 1000 K and 1 bar, and all else is at 0 K.", "Only its likeliest places were calculated, so a lower one may have been missed. Only the nearest neighbours are listed, so longer bonds may be left out.", "The remaining notes are on the crystal's structure and ground state.", "Without spin–orbit coupling, a narrow gap in r²SCAN+rVV10 of a compound of Sb, Te, Hg or Tl can be too wide as well as too narrow."], "caution": "Some of these results are doubtful; see the notes after them.", "values": {"host_band_gap_eV": 1.51, "stable_charges": [1, 0], "transition_levels": [{"charges": "+1/0", "above_valence_band_eV": 1.5, "below_conduction_band_eV": 0.01, "kind": "shallow donor"}], "formation_energy_with_fermi_level_at_valence_band_top_eV": {"+1": 0.31, "0": 1.81, "-1": 3.59}, "formation_energy_with_fermi_level_in_mid_gap_eV": 1.06, "growth_for_these_energies": {"favours_the_defect": "most", "chemical_potentials_from_elements_at_0_K_eV": {"H": -0.71}, "in_equilibrium_with": ["H₂ gas at 1000 K and 1 bar"]}}, "structure": {"cell": {"a": 4.298, "c": 5.941}, "sites": [["Mg", "1a", 0, 0, 0], ["Hg", "1c", 0.5, 0.5, 0.5], ["Se", "2g", 0, 0.5, 0.2355]], "relaxed_in": "r²SCAN+rVV10", "starting_structure": "a guess, made by putting other elements into a structure that a learned potential had relaxed, and scaling its cell"}, "ground_state": {"method": "r²SCAN+rVV10", "program": "our DFT code", "energy_above_hull_meV_per_atom": 37, "magnetic_order": "none"}, "notes_on_the_results": {"notes": ["Aligned by the mean electrostatic potential, HSE06's valence-band top lies 0.28 eV below r²SCAN+rVV10's, and its conduction-band bottom 0.21 eV above r²SCAN+rVV10's, whose gap is 1.02 eV with the supercell's settings. These values leave out spin–orbit coupling, which narrows the ground state's gap by 0.10 eV. Unless it is said below, a deep level stays put while those edges move, so its depth changes by that edge's shift.", "The level (+1/0) is shallow: no deeper state of its electron was found by a search that began in PBEsol, and a hydrogen-like model with a calculated band mass of 0.13 free-electron masses binds it by roughly 0.01 eV. No negative state was found to be stable in the gap (though the crossing (+1/−1) lies only 0.13 eV inside the conduction band).", "At a charge of +1, it has 1 Se at 1.49 Å, and one Hg atom has moved 0.8 Å away from it.", "At a charge of −1 it or the atoms near it can rearrange, but the best such structure that was found misses being stable by 0.27 eV where it comes nearest: it has 2 Mg at 1.96 Å and 1 Hg at 2.35 Å.", "Another form of this crystal is 2 meV per atom lower, so this one may be unstable to a distortion that this supercell can't hold."]}, "run_times": {"this_property": ["Our DFT code, r²SCAN single point, 2 runs (4 atoms): 6 s (96 k-points) and 11 s (360 k-points) on 4 vCPUs (AMD EPYC).", "Our DFT code, r²SCAN single point with band energies, 2 runs (4 atoms, 96 k-points): 6 s (bands at 3 k-points) and 12 s (bands at 78 k-points) on 4 vCPUs (AMD EPYC).", "Our DFT code, HSE06 single point with band energies (4 atoms, 245 k-points, bands at 3 k-points): 43 s on 16 vCPUs (AMD EPYC).", "Our DFT code, r²SCAN single point with band energies (4 atoms, 245 k-points, bands at 4 k-points): 6 s on 4 vCPUs (AMD EPYC).", "Our DFT code, r²SCAN DFPT Γ-point phonons, permittivity and Born charges with their ground state (4 atoms, 192 k-points, 800-point k-mesh for the density and further k-points of its own for the field's response): 79 s on 4 vCPUs (AMD EPYC).", "Our DFT code, r²SCAN DFPT Γ-point phonons with their ground state (4 atoms, 768 k-points): 23 s on 16 vCPUs (AMD EPYC).", "pydefect, finite-size charge corrections, 13 runs: 2 to 4 s each on 4 vCPUs (AMD EPYC), summing to 33 s.", "Its runs, timed or not, include those on the perfect crystal, and any on an element, but not those behind its hull of competing phases."]}}